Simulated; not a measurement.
{"series": "Ir(MeCp)(cod)* (MeCp is methylcyclopentadienyl, C6H7) (cod is 1,5-cyclooctadiene, C8H12), on the clean faces of conductors", "what_changes": "the face", "about": "These values are gathered from the members' own records, and the series may have further members that aren't given here. A pair of members is compared in the methods that have both. The methods disagree on it if two put it in opposite orders, each by more than any stated margin, and it's otherwise too close to tell if one is within that margin. Signs are counted likewise. A percentage is null where the mean size is within the margin. Agreement between methods doesn't show that they're right.", "quantities": [{"quantity": "the energy of Ir(MeCp)(cod)(g) → Ir(MeCp)(cod)*, in eV", "methods_and_checks": ["Plane-wave PAW DFT. rev-vdW-DF2 made the structures and vibrations, from starts that learned potentials proposed, and r²SCAN+rVV10, optB88-vdW and RPBE are single points on those structures. optB88-vdW is close kin to rev-vdW-DF2, so their agreement shows little, and RPBE has no dispersion, so it binds large fragments too weakly. A star marks what is adsorbed. Each fragment is alone in its cell on a clean face, where a film that grows is crowded and rough. Energies are electronic, with no zero-point energy unless they say so. Against 9 binding energies of H, O and small molecules on Ru, Rh and Ir, derived from measurements, the mean absolute error was 0.33 eV (29% of the mean size) in rev-vdW-DF2, 0.49 (43%) in r²SCAN+rVV10, 0.33 (29%) in optB88-vdW and 0.29 (25%) in RPBE. In rev-vdW-DF2, all of them were too strong. RPBE's error is mostly that of NH₃ and two alkanes, which it binds too weakly or not at all. In rev-vdW-DF2, 7 differences between them of over 0.2 eV (0.61 on average) were 25% off, and 100% had the right sign. So rev-vdW-DF2 missed our pass mark (0.2 eV and 25%, with differences under 50% off and 85% right in sign). Trends between faces are barely tested. No measured case had a halogen, a precursor or a large ligand, or was on Mo or a compound. In all 26 whole reactions that were checked against tabulated enthalpies (of metal halides, carbonyls and RuO₄), all four methods put the way from the gaseous precursor to the film too far uphill, by a mean 1.6 to 1.9 eV a molecule (47% to 57% of the mean size). Their spread doesn't show this error, and how it's shared among the steps is unknown."], "members": [{"member": "Ir(100)", "rev-vdW-DF2": -1.7, "r²SCAN+rVV10": -2.11, "optB88-vdW": -1.71, "RPBE": 0.1}, {"member": "Ir(111)", "rev-vdW-DF2": -1.29, "r²SCAN+rVV10": -1.65, "optB88-vdW": -1.37, "RPBE": 0.44}, {"member": "Ir(211)", "note": "It has a ring that lies on the slab, and holds its Ir by only one carbon, so it's well on the way to splitting.", "rev-vdW-DF2": -4.37, "r²SCAN+rVV10": -5.07, "optB88-vdW": -4.25, "RPBE": -1.13}], "agreement": {"margin": 0.05, "all methods but RPBE": {"on_each_member's_sign": {"agree": 3, "disagree": 0}, "on_each_pair's_order": {"agree": 3, "disagree": 0}}, "all methods": {"on_each_member's_sign": {"agree": 1, "disagree": 2}, "on_each_pair's_order": {"agree": 3, "disagree": 0}}, "r²SCAN+rVV10 against rev-vdW-DF2": {"on_each_member's_sign": {"agree": 3, "disagree": 0}, "on_each_pair's_order": {"agree": 3, "disagree": 0}, "mean_difference": -0.49, "mean_absolute_difference_as_percent_of_the_mean_size": 20.0, "mean_absolute_difference_in_changes_between_members_as_percent_of_their_mean_size": 11.0}, "optB88-vdW against rev-vdW-DF2": {"on_each_member's_sign": {"agree": 3, "disagree": 0}, "on_each_pair's_order": {"agree": 3, "disagree": 0}, "mean_difference": 0.01, "mean_absolute_difference_as_percent_of_the_mean_size": 2.9, "mean_absolute_difference_in_changes_between_members_as_percent_of_their_mean_size": 6.5}, "RPBE against rev-vdW-DF2": {"on_each_member's_sign": {"agree": 1, "disagree": 2}, "on_each_pair's_order": {"agree": 3, "disagree": 0}, "mean_difference": 2.26, "mean_absolute_difference_as_percent_of_the_mean_size": 92.0, "mean_absolute_difference_in_changes_between_members_as_percent_of_their_mean_size": 49.0}}}]}